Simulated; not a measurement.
{"formula": "AgMn2InSe4", "space_group": "I-42m", "property": "electronic permittivity and Born charges", "method": {"name": "HSE06 perturbation theory, with the ions held, on the structure from r²SCAN+rVV10, in its magnetic order", "program": "dft", "known_error": "In our tests of HSE06 on 15 magnetic insulators, beside four in which it gave no value or didn't finish, the electronic permittivity was typically 6% from the measured one, and no crystal's mean error was much over 10%, except in two compounds of Eu, whose values were 20 and 51% too high."}, "notes": ["The indices and the reflectance, at normal incidence, hold well below the gap and above the vibrations, and the polarisability is by Clausius and Mossotti's relation. A single permittivity is a mean over directions, and the single index and the reflectance follow from the mean electronic permittivity. The principal indices are listed lowest first, and the birefringence is their spread.", "Tensors have x along a and y in the plane of a and b, and a Born tensor is that of the atom at its site's listed position, with a row for each direction of the field.", "The structure's stability wasn't tested in HSE06.", "The remaining notes are on the crystal's structure and ground state.", "Without a U, the gap in r²SCAN+rVV10 of a compound with moments on an open d shell can be several times too narrow.", "r²SCAN+rVV10 can choose the wrong magnetic order, or give one to a crystal that really has none."], "values": {"electronic_permittivity": 6.07, "refractive_index": 2.46, "principal_refractive_indices": [2.461, 2.466, 2.466], "birefringence": 0.005, "reflectance_below_the_gap": 0.179, "electronic_polarisability_Å3_per_formula_unit": 31.2, "electronic_permittivity_tensor": [[6.08, 0, 0], [0, 6.08, 0], [0, 0, 6.06]], "born_charges_e": [{"site": "Ag", "mean": 1.07, "tensor": [[1.1, 0, 0], [0, 1.1, 0], [0, 0, 1.0]]}, {"site": "Mn", "mean": 1.89, "tensor": [[1.92, 0.21, 0], [-0.21, 1.92, 0], [0, 0, 1.82]]}, {"site": "In", "mean": 2.83, "tensor": [[2.72, 0, 0], [0, 2.72, 0], [0, 0, 3.07]]}, {"site": "Se", "mean": -1.92, "tensor": [[-1.91, 0.13, 0.29], [0.13, -1.91, 0.29], [0.15, 0.15, -1.93]]}]}, "structure": {"cell": {"a": 5.967, "c": 11.672}, "sites": [["Ag", "2a", 0, 0, 0], ["Mn", "4d", 0, 0.5, 0.25], ["In", "2b", 0, 0, 0.5], ["Se", "8i", 0.2469, 0.2469, 0.368]], "relaxed_in": "r²SCAN+rVV10", "starting_structure": "a guess, made by putting other elements into another crystal's structure, and relaxing or resizing it with learned potentials"}, "ground_state": {"method": "r²SCAN+rVV10", "program": "dft", "energy_above_hull_meV_per_atom": 13, "magnetic_order": "antiferromagnetic"}, "notes_on_the_results": {"notes": ["The DFT code puts the error of ε∞ from its k-points at 0.11, or 1.8% of its mean, which is within the 5% that we allow."]}, "run_times": {"this_property": ["HSE06 single point (8 atoms, 3×3×3 k-mesh, spin-polarised): 22 s on 16 vCPUs (AMD EPYC).", "HSE06 DFPT permittivity and Born charges with their ground state (8 atoms, 3×3×3 k-mesh, 6×6×6 k-mesh for the field's response in a reduced basis, 2×2×2 k-mesh for the exact exchange in that response, spin-polarised): 21 min on 32 vCPUs (AMD EPYC).", "Together these used 11 vCPU-hours."]}}